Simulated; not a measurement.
{"formula": "CaScNi4", "space_group": "F-43m", "property": "Bader charges", "method": {"name": "r²SCAN, with Bader's analysis of the density", "program": "our DFT code", "known_error": "In our tests on over 100 crystals, our DFT code's and VASP's mean charges of an element differed by 0.01 e in the median, and by about 0.3 e at most, in perchlorates, where our DFT code's match a calculation with all the electrons."}, "notes": ["A Bader charge is not an oxidation state: in a salt it's usually smaller, and in an alloy it also counts how the atoms share the space.", "Our own script averages the atoms' charges, and gives any maximum of the density on a bond between two like atoms of a non-metal or metalloid to those atoms.", "Electrons between the atoms, as in an electride, count as an atom's unless the density has a maximum there."], "values": {"mean_charges_e": {"Ca": 1.22, "Sc": 1.49, "Ni": -0.68}, "mean_basin_volumes_Å3": {"Ca": 11.8, "Sc": 11.4, "Ni": 15.4}}, "structure": {"cell": {"a": 6.974}, "sites": [["Ca", "4a", 0, 0, 0], ["Sc", "4c", 0.25, 0.25, 0.25], ["Ni", "16e", 0.6245, 0.6245, 0.6245]], "relaxed_in": "r²SCAN", "starting_structure": "a calculated one from the Alexandria database"}, "ground_state": {"method": "r²SCAN", "program": "our DFT code", "energy_above_hull_meV_per_atom": 44, "magnetic_order": "none"}, "run_times": {"this_property": ["Our DFT code, r²SCAN single point with Bader charges (6 atoms, 1,024 k-points): 13 s on 4 vCPUs (AMD EPYC)."]}}